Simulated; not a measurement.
{"formula": "ZnScCrS4", "space_group": "Imma", "property": "magnetocrystalline anisotropy and orbital moments", "method": {"name": "r²SCAN with spin–orbit coupling, in the projected form, by second variation, without the spins' canting", "program": "dft", "known_error": "On insulators with first-row d³ or high-spin d⁵ ions in our tests, it missed the measured anisotropy by up to 0.35 meV per magnetic atom. On eight of those in the DFT code, second variation missed by up to 0.13 meV, which was half of that crystal's measured value, and gave the wrong sign for one with a tiny anisotropy. r²SCAN has no unique form for spins that can tilt. On 60 random magnets with small cells, in the DFT code but with older PAW data and coarser k-meshes, the spin–orbit part in its multicollinear form, which we trust less, differed from the projected form's by a median of 21%, and had the other sign for 6."}, "notes": ["In the calculated order, spins are parallel out to 3.63 Å, and opposed in all of the Cr–Cr pairs at 6.27 Å and in 4/5 at 7.25 Å. The real crystal's pattern can be another.", "The anisotropy is for 0 K, and includes the dipolar energy. We haven't tested the orbital moments against measurements.", "An element's sites are numbered as they come in the structure.", "The remaining notes are on the crystal's structure and ground state.", "r²SCAN can choose the wrong magnetic order, or give one to a crystal that really has none."], "caution": "Some of these results are doubtful; see the notes after them.", "values": {"anisotropy_constant_MJ_per_m3": 0.026, "anisotropy_energy_meV_per_magnetic_atom": 0.022, "easy_axis": "b", "hard_axis": "a", "direction_is_clear_of_the_known_error": false, "orbital_moments_μB": {"spins along b": {"Cr": -0.016}, "spins along c": {"Cr": -0.019}}}, "structure": {"cell": {"a": 7.238, "b": 7.263, "c": 10.244}, "sites": [["Zn", "4e", 0, 0.25, 0.6281], ["Sc", "4c", 0.25, 0.25, 0.25], ["Cr", "4a", 0, 0, 0], ["S", "8h", 0, 0.0058, 0.237], ["S", "8i", 0.2279, 0.25, 0.9999]], "relaxed_in": "r²SCAN", "starting_structure": "a calculated one from the Alexandria database"}, "ground_state": {"method": "r²SCAN", "program": "dft", "energy_above_hull_meV_per_atom": 30, "magnetic_order": "antiferromagnetic"}, "notes_on_the_results": {"notes": ["Spin–orbit coupling is added to the collinear state by second variation. In r²SCAN the spin moments within atomic spheres are Cr ±2.75, S2 ±0.04 μB. Without spin–orbit coupling, and on a rough k-mesh, the gap is about 1.4 eV.", "The easiest direction comes out as b. Spins along c cost 0.0222 meV per magnetic atom more, and along a, the hardest, 0.0303. The barrier between the first two is K = 0.0265 MJ/m³. K is less than semilocal functionals usually miss by in an insulator, so which direction is easier isn't settled.", "In meV per magnetic atom, the energy along c less that along b is made of −0.019 from spin–orbit coupling in second variation and +0.041 from the dipolar fields between the atoms (without a sample's shape). Half the change in each element's spin–orbit energy is Zn +0.001, Sc +0.001, Cr −0.019, S −0.001. That splits what two elements cause together equally between them, and would add up to the first part if second order were exact.", "Orbital moments are means over a site's atoms, projected on orthogonalised (Löwdin) atomic orbitals, in second variation, and positive where parallel to the atom's spin.", "The dipolar part is summed over the spin density of the run without spin–orbit coupling. It leaves out each atom's field on itself, taking an atom to be all the points that lie nearest to it.", "In its projected form, r²SCAN sees the spin density only along the direction that is being tested, so a tilt of the spins away from that direction has no exchange field. Symmetry lets the spins cant when they lie along some of these directions. The projected form leaves out the energy of that canting, which can exceed the whole anisotropy, and reverse its sign. Second variation in the multicollinear form, which includes canting but can also give an ion a false anisotropy, above all one of spin ½, would make the whole energy along c less that along b +0.0302 meV per magnetic atom, in place of +0.0222.", "The finest k-mesh has 192 points, with a smearing of 0.05 eV. The directions are compared by their free energies at that smearing. The PAW data and the cutoff, of 528 eV, are the defaults of the DFT code.", "The remaining notes are on the crystal's structure and ground state.", "Without a U, the gap in r²SCAN of a compound with moments on an open d shell can be several times too narrow."]}, "run_times": {"this_property": ["r²SCAN single point (28 atoms, 24 k-points, spin-polarised): 27 s on 8 vCPUs (Intel Xeon).", "NumPy and SciPy, dipolar sum over the spin density: 30 s on 8 vCPUs (Intel Xeon).", "r²SCAN single point with force-theorem magnetic anisotropy, continued from the converged state, 3 runs (28 atoms, 24 k-points, spin-polarised): from 94 s to 7.2 min (192-point k-mesh for the non-self-consistent bands) on 8 vCPUs (Intel Xeon), summing to 14 min.", "Together these used 2.0 vCPU-hours."]}}